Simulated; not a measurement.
{"material": "amorphous SiO₂/largely crystalline HfO₂ with an oxide layer of 75% V and 25% Be", "family": "dipole layers between amorphous silica and largely crystalline hafnia", "design": {"dopant": "Be", "codopant": "V", "share": 75}, "added_cations_1e14_per_cm2": {"Be": 1.81, "V": 5.44}, "method": "Learned potentials made this structure. NEP89 quenched the two films, and PET-MAD relaxed them, and then, with every mass set to 25 u, melted the middle of the stack at 5000 K, held it at 3200 K for 4.5 ps, cooled it to 1400 K in 9 ps and then to 100 K, and relaxed it. r²SCAN at 500 eV (PAW, Γ point, dipole correction) then relaxed it for up to 12 steps, towards 0.12 eV/Å. Atoms tagged 0 stayed where the potentials put them, and those tagged 2 moved as one body. The undoped stacks' and crystalline oxides' values were calculated beforehand in the DFT code, with the same PAW files. A threshold shift is the vacuum step of a blank, which is the same stack with a layer of HfO₂, less this stack's.", "check_against_measurements": "This method missed its check: for six elements, differences between mean shifts were 0.32 V off, where 0.25 was allowed and predicting no change gives 0.44. That supports a large change's direction, and not its size. The other quantities are unchecked. No measured shift was compared for Be. No measured shift was compared for V.", "limits": "There is no silicon channel, gate metal or fixed charge, and the layer was put at the interface by hand. The potentials have no explicit long-range electrostatics. PET-MAD's energies favour large dipoles more than r²SCAN's do, so it probably exaggerates differences between layers. The slab's free faces can set its gap. The melt's height is fixed by an assumed volume for each oxide, which the added thickness mostly repeats.", "note": "This is one small glass. Its step scatters from glass to glass by 0.6 to 1.2 V, depending on the layer, so only the mean of many is a prediction. A state's shares are as the DFT code divides it among the atoms, and another division would give other shares.", "zero_of_the_shifts": "The blank only adds HfO₂ to HfO₂, which should shift nothing, yet its vacuum step lies 0.26 ± 0.05 V from that of the stack with no layer, for an unknown cause. So the zero of these shifts is unsure by about that much, and those from the blank were mostly more negative than the measured ones.", "threshold_shift_of_all_cells_V": {"mean": 0.0, "standard_error": 0.072, "cells": 127, "mean_from_the_stack_with_no_layer": 0.265}, "r2SCAN": {"vacuum_step_hafnia_less_silica_eV": -1.618, "slab_gap_eV": 2.483, "highest_filled_state_shares": {"O": 0.94, "Si": 0.0, "Hf": 0.06, "Be": 0.0, "V": 0.0}, "lowest_empty_state_shares": {"O": 0.27, "Si": 0.0, "Hf": 0.03, "Be": 0.0, "V": 0.69}, "threshold_shift_V": 0.328, "largest_force_left_eV_per_angstrom": 0.057, "dopants": {"Be": {"effective_coordination_number": 3.45, "oxygen_bond_angstrom": 1.579, "share_of_its_oxygens_on_Si": 0.14, "share_of_its_oxygens_on_Hf": 0.57}, "V": {"effective_coordination_number": 3.85, "oxygen_bond_angstrom": 1.709, "share_of_its_oxygens_on_Si": 0.22, "share_of_its_oxygens_on_Hf": 0.61}}, "Si_O_Si_bridges": 45, "oxygens_on_one_Si": 6, "O_O_bonds": 0}, "structure_from_the_learned_potentials": {"cell_angstrom": [10.5, 10.5, 30.0], "elements": "O Si O Si O O O Si Si Si Si O O O O O O O Si O O O O O O O O Si Si O O O Si Si Si Si O O O O O Si O Si Si O O Si O O O Si Si Si O O Si O O O O O O O O O O Si Si O O Si O O O Hf Hf O O O O Hf Hf O O Hf O O O Hf Hf O Hf O O O O O O Hf Hf Hf O Hf Hf O O O O O O O O O Hf Hf Hf O O O O Hf Hf O O O Hf O O Hf O Hf Hf O Hf O O O O Hf O O O O Be O O O O Be O O O O V O V O O V O O V V O O O O V", "tags": "0001110010001000011100110010001011000011000011100001111111001111101111101221112211222212211111211122221112111111111222212222221111212121221222221111111111111111111111111", "positions_angstrom": [[5.39, 8.342, 6.086], [2.246, 3.444, 6.169], [2.34, 6.485, 8.153], [2.301, 8.94, 11.703], [9.101, 5.172, 10.959], [8.681, 1.306, 15.081], [1.194, 2.421, 5.452], [0.856, 8.887, 6.668], [7.821, 4.386, 10.344], [4.861, 2.137, 6.784], [2.404, 6.354, 6.524], [0.125, 1.775, 7.777], [9.505, 9.63, 10.74], [1.341, 10.381, 6.23], [5.27, 7.155, 8.401], [6.27, 3.005, 6.796], [5.158, 4.375, 8.644], [3.239, 3.746, 10.122], [1.74, 1.344, 11.483], [5.708, 7.015, 12.296], [3.773, 2.955, 5.877], [7.704, 4.504, 8.68], [5.918, 5.197, 13.967], [3.99, 4.882, 12.285], [3.962, 6.274, 6.156], [1.108, 8.76, 8.265], [2.436, 8.092, 10.338], [6.443, 4.4, 7.649], [5.823, 9.786, 6.699], [7.312, 9.922, 6.11], [7.215, 0.319, 10.432], [1.628, 7.661, 5.929], [5.534, 5.424, 12.417], [6.87, 1.752, 11.054], [0.986, 2.712, 8.757], [5.941, 8.342, 9.257], [6.418, 5.698, 6.656], [5.719, 9.681, 8.328], [2.674, 0.011, 11.471], [0.841, 8.828, 12.356], [4.353, 1.982, 8.335], [0.433, 1.247, 6.273], [5.031, 0.62, 6.226], [8.786, 10.09, 6.663], [10.137, 9.925, 12.209], [5.108, 8.732, 10.582], [3.417, 8.249, 12.633], [1.553, 7.498, 9.167], [9.752, 8.802, 6.4], [9.444, 0.815, 5.811], [1.853, 4.984, 5.834], [2.747, 4.078, 11.622], [0.14, 5.16, 10.431], [4.961, 8.405, 12.147], [0.334, 0.915, 12.166], [2.399, 2.619, 12.279], [4.762, 10.146, 14.456], [5.436, 2.356, 10.602], [0.121, 3.906, 9.404], [8.699, 10.322, 8.278], [7.529, 8.318, 9.585], [6.516, 4.839, 11.242], [6.741, 3.074, 15.025], [0.337, 6.616, 9.762], [1.512, 1.747, 9.935], [2.088, 3.343, 7.768], [1.356, 4.934, 11.516], [8.266, 9.787, 9.739], [4.55, 3.111, 9.459], [8.016, 2.796, 10.612], [6.906, 1.667, 12.69], [5.295, 6.881, 6.799], [3.395, 2.471, 18.939], [7.79, 0.495, 24.544], [7.461, 9.245, 22.731], [10.294, 5.867, 20.391], [2.085, 0.742, 19.011], [10.475, 6.784, 16.137], [10.23, 0.5, 24.493], [4.933, 9.251, 22.535], [3.695, 7.647, 20.623], [9.694, 2.069, 16.829], [1.099, 3.995, 23.02], [2.539, 3.994, 24.546], [4.98, 7.499, 24.493], [8.935, 5.745, 24.12], [8.591, 5.517, 19.327], [7.789, 3.995, 24.548], [2.212, 2.245, 22.732], [7.135, 4.048, 18.974], [4.886, 9.156, 20.348], [0.662, 5.802, 18.552], [4.717, 5.98, 20.418], [0.9, 0.552, 20.843], [2.54, 0.494, 24.546], [6.814, 7.668, 15.096], [4.416, 8.958, 15.483], [6.092, 0.452, 20.953], [7.462, 2.246, 22.732], [3.684, 5.744, 24.121], [3.685, 9.243, 24.12], [6.349, 3.996, 23.021], [9.323, 8.33, 18.537], [7.642, 7.376, 19.377], [0.272, 8.526, 17.141], [2.212, 9.245, 22.731], [0.577, 3.996, 20.858], [0.906, 7.508, 20.887], [8.077, 3.187, 17.329], [10.149, 9.978, 16.06], [2.588, 0.399, 17.064], [5.762, 3.933, 20.702], [6.174, 5.978, 18.993], [5.942, 0.55, 15.146], [4.873, 2.03, 20.371], [1.098, 0.495, 23.02], [8.935, 2.245, 24.121], [10.23, 4.0, 24.49], [10.184, 2.252, 22.536], [6.235, 7.582, 20.909], [7.79, 7.495, 24.545], [1.099, 7.495, 23.018], [8.935, 9.245, 24.12], [2.539, 7.493, 24.544], [10.183, 9.254, 22.534], [10.183, 5.754, 22.534], [10.245, 9.124, 20.37], [8.84, 0.295, 20.385], [3.636, 0.292, 20.236], [10.089, 2.241, 20.461], [2.212, 5.744, 22.731], [3.719, 4.084, 17.61], [6.349, 7.495, 23.02], [8.382, 2.986, 20.128], [6.348, 0.494, 23.019], [8.388, 0.701, 17.892], [7.462, 5.744, 22.734], [10.23, 7.5, 24.49], [3.448, 5.144, 19.233], [3.684, 2.244, 24.122], [4.934, 2.251, 22.537], [4.979, 3.999, 24.492], [4.98, 0.496, 24.492], [4.933, 5.754, 22.536], [9.382, 10.362, 14.809], [5.656, 3.884, 17.415], [0.903, 1.799, 15.499], [2.272, 7.948, 16.842], [0.378, 1.912, 18.549], [6.94, 3.842, 16.423], [2.282, 5.069, 16.518], [10.324, 3.971, 16.531], [4.691, 6.431, 16.487], [7.366, 5.402, 16.271], [7.473, 0.472, 19.255], [4.467, 8.667, 18.277], [3.933, 8.0, 16.843], [1.077, 9.484, 18.805], [9.146, 9.829, 13.433], [6.203, 6.238, 15.406], [5.46, 9.628, 13.085], [3.409, 2.71, 16.029], [7.093, 1.624, 14.415], [0.661, 5.394, 16.893], [3.392, 0.512, 14.312], [6.779, 9.371, 19.079], [6.306, 1.863, 18.979], [8.91, 7.55, 20.868], [2.518, 1.366, 15.653]]}, "structure_after_r2SCAN": {"cell_angstrom": [10.5, 10.5, 30.0], "elements": "O Si O Si O O O Si Si Si Si O O O O O O O Si O O O O O O O O Si Si O O O Si Si Si Si O O O O O Si O Si Si O O Si O O O Si Si Si O O Si O O O O O O O O O O Si Si O O Si O O O Hf Hf O O O O Hf Hf O O Hf O O O Hf Hf O Hf O O O O O O Hf Hf Hf O Hf Hf O O O O O O O O O Hf Hf Hf O O O O Hf Hf O O O Hf O O Hf O Hf Hf O Hf O O O O Hf O O O O Be O O O O Be O O O O V O V O O V O O V V O O O O V", "tags": "0001110010001000011100110010001011000011000011100001111111001111101111101221112211222212211111211122221112111111111222212222221111212121221222221111111111111111111111111", "positions_angstrom": [[5.39, 8.342, 6.086], [2.246, 3.444, 6.169], [2.34, 6.485, 8.153], [2.334, 8.935, 11.703], [9.117, 5.163, 10.964], [8.986, 0.978, 15.251], [1.194, 2.421, 5.452], [0.856, 8.887, 6.668], [7.848, 4.371, 10.332], [4.861, 2.137, 6.784], [2.404, 6.354, 6.524], [0.125, 1.775, 7.777], [9.515, 9.568, 10.739], [1.341, 10.381, 6.23], [5.27, 7.155, 8.401], [6.27, 3.005, 6.796], [5.158, 4.375, 8.644], [3.284, 3.696, 10.16], [1.71, 1.319, 11.478], [5.65, 6.875, 12.424], [3.773, 2.955, 5.877], [7.704, 4.504, 8.68], [6.12, 4.924, 13.93], [4.021, 4.754, 12.369], [3.962, 6.274, 6.156], [1.108, 8.76, 8.265], [2.452, 8.079, 10.34], [6.443, 4.4, 7.649], [5.823, 9.786, 6.699], [7.312, 9.922, 6.11], [7.238, 0.293, 10.412], [1.628, 7.661, 5.929], [5.576, 5.277, 12.451], [6.95, 1.725, 11.061], [0.986, 2.712, 8.757], [5.941, 8.342, 9.257], [6.418, 5.698, 6.656], [5.719, 9.681, 8.328], [2.673, 0.009, 11.465], [0.878, 8.803, 12.366], [4.353, 1.982, 8.335], [0.433, 1.247, 6.273], [5.031, 0.62, 6.226], [8.786, 10.09, 6.663], [10.144, 9.862, 12.207], [5.15, 8.628, 10.619], [3.455, 8.272, 12.648], [1.553, 7.498, 9.167], [9.752, 8.802, 6.4], [9.444, 0.815, 5.811], [1.853, 4.984, 5.834], [2.76, 4.024, 11.649], [0.158, 5.153, 10.439], [5.005, 8.294, 12.176], [0.307, 0.868, 12.155], [2.36, 2.578, 12.298], [5.087, 9.956, 14.502], [5.505, 2.331, 10.614], [0.121, 3.906, 9.404], [8.699, 10.322, 8.278], [7.535, 8.302, 9.551], [6.522, 4.808, 11.201], [7.195, 2.85, 15.032], [0.346, 6.611, 9.771], [1.499, 1.746, 9.938], [2.088, 3.343, 7.768], [1.388, 4.91, 11.505], [8.284, 9.757, 9.73], [4.596, 3.089, 9.476], [8.073, 2.784, 10.599], [7.112, 1.569, 12.69], [5.295, 6.881, 6.799], [3.871, 1.828, 19.042], [8.266, -0.083, 24.671], [7.938, 8.667, 22.858], [10.76, 5.299, 20.534], [2.547, 0.132, 19.133], [10.928, 6.25, 16.297], [10.707, -0.078, 24.62], [5.409, 8.674, 22.662], [4.187, 7.065, 20.677], [10.086, 1.638, 16.992], [1.576, 3.417, 23.147], [3.015, 3.416, 24.673], [5.456, 6.922, 24.62], [9.412, 5.167, 24.247], [9.072, 4.96, 19.436], [8.266, 3.417, 24.675], [2.689, 1.667, 22.859], [7.598, 3.502, 19.084], [5.338, 8.602, 20.456], [1.218, 5.482, 18.761], [5.202, 5.398, 20.555], [1.375, -0.045, 20.961], [3.016, -0.084, 24.673], [7.27, 7.319, 14.953], [4.911, 8.788, 15.588], [6.583, -0.099, 21.06], [7.938, 1.669, 22.86], [4.16, 5.167, 24.248], [4.161, 8.666, 24.247], [6.826, 3.419, 23.148], [9.739, 7.825, 18.624], [8.115, 6.822, 19.49], [0.642, 8.065, 17.169], [2.688, 8.667, 22.858], [1.042, 3.421, 20.974], [1.374, 6.949, 21.034], [8.487, 2.815, 17.356], [10.404, 9.404, 16.014], [2.882, -0.096, 17.109], [6.279, 3.355, 20.846], [6.635, 5.43, 19.114], [6.246, 0.427, 15.114], [5.338, 1.46, 20.504], [1.575, -0.083, 23.147], [9.412, 1.668, 24.248], [10.707, 3.423, 24.617], [10.661, 1.674, 22.663], [6.718, 7.039, 21.029], [8.267, 6.917, 24.672], [1.576, 6.918, 23.145], [9.411, 8.667, 24.247], [3.016, 6.916, 24.671], [10.66, 8.676, 22.661], [10.659, 5.176, 22.662], [10.723, 8.544, 20.473], [9.301, -0.276, 20.489], [4.088, -0.262, 20.427], [10.566, 1.656, 20.582], [2.688, 5.166, 22.858], [4.152, 3.476, 17.792], [6.825, 6.917, 23.147], [8.88, 2.398, 20.16], [6.825, -0.083, 23.146], [8.832, 0.221, 18.006], [7.938, 5.166, 22.861], [10.707, 6.922, 24.618], [3.931, 4.437, 19.483], [4.161, 1.666, 24.249], [5.411, 1.673, 22.664], [5.456, 3.421, 24.62], [5.457, -0.081, 24.619], [5.409, 5.176, 22.663], [9.584, 10.011, 14.886], [6.074, 3.444, 17.498], [1.132, 1.318, 15.564], [2.678, 7.619, 16.733], [0.838, 1.303, 18.693], [7.346, 3.535, 16.491], [2.859, 4.712, 16.784], [10.938, 3.482, 16.976], [5.18, 6.287, 16.493], [7.721, 5.08, 16.255], [7.925, -0.074, 19.374], [4.728, 8.389, 18.384], [4.332, 7.769, 16.871], [1.51, 8.907, 18.875], [9.172, 9.732, 13.452], [6.595, 5.943, 15.354], [5.674, 9.445, 13.093], [3.639, 2.261, 16.177], [7.485, 1.403, 14.397], [1.218, 4.968, 17.138], [3.651, 0.209, 14.374], [7.213, 8.832, 19.163], [6.753, 1.325, 19.082], [9.39, 6.98, 20.97], [2.762, 0.923, 15.751]]}, "run_times": ["melt and quench of 2 cells with the learned potential PET-MAD, 64 runs (169 atoms): 3,076 to 5,686 s each on 4 vCPUs (AMD EPYC, Intel Xeon).", "r²SCAN relaxation, 127 runs (169 atoms): 107 to 1,197 s each on 16 vCPUs (AMD EPYC, Intel Xeon).", "HSE06 single point, 4 runs (169 atoms): 589 to 665 s each on 16 vCPUs (AMD EPYC)."]}